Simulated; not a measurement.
{"formula": "Cu3NbSe4", "space_group": "P-43m", "property": "the gap in a hybrid made for molecules, with unscreened exchange at long range", "method": {"name": "a long-range corrected hybrid, starting from the crystal as relaxed in r²SCAN", "program": "dft", "settings": {"hybrid": "LC-wPBE"}, "run_in": "LC-ωPBE", "as_run": ["The DFT code calculated the crystal as relaxed in r²SCAN, with no atom moved, in LC-ωPBE, which has no exact exchange at short range and 100% at long range, on PBE."], "in_general": "CAM-B3LYP (Yanai et al., 2004) and LC-ωPBE (Vydrov and Scuseria, 2006) lack a crystal's screening. Spin–orbit coupling and zero-point motion are left out. Allowing for those, in our tests CAM-B3LYP's gaps were 1 to 3 eV too wide in semiconductors and main-group oxides, and LC-ωPBE's 4 to 5, reaching 5 and 7 with partly filled d shells. CAM-B3LYP was within about 1 eV in alkali halides and alkaline-earth fluorides. The DFT code gives the levels and the moments. Our own scripts find the band edges, taking levels between the k-mesh's points from a like hybrid of shorter range."}, "notes": ["The DFT code calculated the crystal as relaxed in r²SCAN, with no atom moved, in LC-ωPBE, which has no exact exchange at short range and 100% at long range, on PBE."], "structure": {"cell": {"a": 5.663}, "sites": [["Cu", "3c", 0, 0.5, 0.5], ["Nb", "1b", 0.5, 0.5, 0.5], ["Se", "4e", 0.2505, 0.2505, 0.2505]], "relaxed_in": "r²SCAN", "starting_structure": "a calculated one from the Materials Project"}, "values": {"band_gap_by_LC-ωPBE_in_eV": 6.69}, "notes_on_the_results": {"notes": ["Band gap (LC-ωPBE): 6.69 eV, indirect, from R to X. The least direct gap is 7.28 eV, at a point near k = (0.5, 0.5, 0.27). r²SCAN's own gap is 1.54 eV, and its least direct gap is 1.98 eV. Here k is in the reciprocal axes of the conventional cell."]}, "run_times": {"this_calculation": ["LC-ωPBE single point (8 atoms, 54 k-points): 30 s on 16 vCPUs (AMD EPYC).", "The DFT code, double-range-separated hybrid single point with band energies (8 atoms, 54 k-points, bands at 3 k-points): 55 s on 16 vCPUs (AMD EPYC).", "Together these used 23 vCPU-minutes."]}}